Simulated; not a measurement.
{"formula": "LiTlSrCl4", "space_group": "P2_1/m", "property": "Bader charges", "method": {"name": "r²SCAN+rVV10, with Bader's analysis of the density", "program": "our DFT code", "known_error": "In our tests on over 100 crystals, our DFT code's and VASP's mean charges of an element differed by 0.01 e in the median, and by about 0.3 e at most, in perchlorates, where our DFT code's match a calculation with all the electrons."}, "notes": ["A Bader charge is not an oxidation state: in a salt it's usually smaller, and in an alloy it also counts how the atoms share the space.", "Our own script averages the atoms' charges, and gives any maximum of the density on a bond between two like atoms of a non-metal or metalloid to those atoms.", "The values leave out spin–orbit coupling.", "The remaining notes are on the crystal's structure and ground state.", "Without spin–orbit coupling, the gap in r²SCAN+rVV10 of a halide of Tl or Pb is typically about 10% too narrow.", "With spin–orbit coupling a gap in r²SCAN+rVV10 is usually too narrow, so it needn't be nearer the real one than the gap without."], "values": {"mean_charges_e": {"Li": 0.89, "Tl": 0.78, "Sr": 1.63, "Cl": -0.82}, "mean_basin_volumes_Å3": {"Li": 3.3, "Tl": 31.9, "Sr": 18.7, "Cl": 32.7}}, "structure": {"cell": {"a": 6.744, "b": 6.728, "c": 8.623, "beta": 109.21}, "sites": [["Li", "2e", 0.2173, 0.25, 0.3014], ["Tl", "2e", 0.7332, 0.25, 0.9368], ["Sr", "2e", 0.7705, 0.25, 0.4449], ["Cl", "2e", 0.4218, 0.25, 0.1367], ["Cl", "2e", 0.4259, 0.25, 0.5764], ["Cl", "4f", 0.0153, 0.4949, 0.7257]], "relaxed_in": "r²SCAN+rVV10", "starting_structure": "a calculated one from the Alexandria database"}, "ground_state": {"method": "r²SCAN+rVV10", "program": "our DFT code", "energy_above_hull_meV_per_atom": 54, "magnetic_order": "none"}, "run_times": {"this_property": ["Our DFT code, r²SCAN+rVV10 single point with Bader charges (14 atoms, 96 k-points): 14 s on 16 vCPUs (Intel Xeon)."]}}